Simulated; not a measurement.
{"material": "amorphous SiO₂/largely crystalline HfO₂ with an oxide layer of 50% Ca and 50% Y", "family": "dipole layers between amorphous silica and largely crystalline hafnia", "design": {"dopant": "Ca", "codopant": "Y", "share": 50}, "added_cations_1e14_per_cm2": {"Ca": 3.63, "Y": 3.63}, "method": "Learned potentials made this structure. NEP89 quenched the two films, and PET-MAD relaxed them, and then, with every mass set to 25 u, melted the middle of the stack at 5000 K, held it at 3200 K for 4.5 ps, cooled it to 1400 K in 9 ps and then to 100 K, and relaxed it. r²SCAN at 500 eV (PAW, Γ point, dipole correction) then relaxed it for up to 12 steps, towards 0.12 eV/Å. Atoms tagged 0 stayed where the potentials put them, and those tagged 2 moved as one body. The undoped stacks' and crystalline oxides' values were calculated beforehand in the DFT code, with the same PAW files. A threshold shift is the vacuum step of a blank, which is the same stack with a layer of HfO₂, less this stack's.", "check_against_measurements": "This method missed its check: for six elements, differences between mean shifts were 0.32 V off, where 0.25 was allowed and predicting no change gives 0.44. That supports a large change's direction, and not its size. The other quantities are unchecked. No measured shift was compared for Ca. Measured with Y alone, in other stacks: −0.14 V for 0.1 nm of its oxide, and −0.22 V for 0.7 nm (Zheng et al., IEEE Transactions on Electron Devices, 2022).", "limits": "There is no silicon channel, gate metal or fixed charge, and the layer was put at the interface by hand. The potentials have no explicit long-range electrostatics. PET-MAD's energies favour large dipoles more than r²SCAN's do, so it probably exaggerates differences between layers. The slab's free faces can set its gap. The melt's height is fixed by an assumed volume for each oxide, which the added thickness mostly repeats.", "note": "This is one small glass. Its step scatters from glass to glass by 0.6 to 1.2 V, depending on the layer, so only the mean of many is a prediction. A state's shares are as the DFT code divides it among the atoms, and another division would give other shares.", "zero_of_the_shifts": "The blank only adds HfO₂ to HfO₂, which should shift nothing, yet its vacuum step lies 0.26 ± 0.05 V from that of the stack with no layer, for an unknown cause. So the zero of these shifts is unsure by about that much, and those from the blank were mostly more negative than the measured ones.", "threshold_shift_of_all_cells_V": {"mean": -0.735, "standard_error": 0.08, "cells": 128, "mean_from_the_stack_with_no_layer": -0.47}, "r2SCAN": {"vacuum_step_hafnia_less_silica_eV": -0.497, "slab_gap_eV": 4.077, "highest_filled_state_shares": {"O": 0.95, "Si": 0.0, "Hf": 0.02, "Ca": 0.02, "Y": 0.01}, "lowest_empty_state_shares": {"O": 0.66, "Si": 0.13, "Hf": 0.06, "Ca": 0.14, "Y": 0.02}, "threshold_shift_V": -1.502, "largest_force_left_eV_per_angstrom": 0.118, "dopants": {"Ca": {"effective_coordination_number": 4.89, "oxygen_bond_angstrom": 2.332, "share_of_its_oxygens_on_Si": 0.26, "share_of_its_oxygens_on_Hf": 0.68}, "Y": {"effective_coordination_number": 5.33, "oxygen_bond_angstrom": 2.251, "share_of_its_oxygens_on_Si": 0.22, "share_of_its_oxygens_on_Hf": 0.72}}, "Si_O_Si_bridges": 46, "oxygens_on_one_Si": 4, "O_O_bonds": 0}, "HSE06_on_that_structure": {"vacuum_step_hafnia_less_silica_eV": -0.588, "slab_gap_eV": 5.047}, "structure_from_the_learned_potentials": {"cell_angstrom": [10.5, 10.5, 29.0], "elements": "O O O O Si O O Si O O O Si O O Si O O Si O O O O O O O O O O Si O Si O Si O O Si O Si O O O O Si O Si O O Si O O Si Si Si O O Si O O O O O Si Si O Si Si O Si Si Si O O O O O O O O O O O Hf Hf O Hf Hf O O O O O O O O O O O O O Hf O Hf O Hf O O O Hf O O O O Hf O O O O O Hf O Hf O Hf Hf Hf Hf Hf Hf Hf Hf O O O Hf Hf O O Hf O O O Hf O Hf O O Ca O O Ca Y O Y O Ca O O O Y Ca O Y", "tags": "101111010100111100110011010010011000100010010101010101110000000101001001112111112221212111222121222222121211122211112212112111112122122222221112111111111111111111", "positions_angstrom": [[1.034, 1.801, 9.973], [8.316, 8.392, 5.451], [5.271, 3.772, 11.518], [1.789, 0.682, 12.232], [1.505, 2.119, 11.486], [8.999, 4.855, 12.293], [6.318, 6.711, 5.273], [4.098, 3.524, 10.448], [1.421, 1.264, 5.527], [6.138, 1.433, 13.173], [6.534, 1.057, 5.952], [5.37, 5.598, 5.964], [4.002, 9.991, 10.156], [4.031, 4.927, 9.577], [8.769, 9.083, 11.489], [0.235, 2.866, 12.186], [9.181, 1.003, 5.593], [1.27, 0.757, 8.824], [7.858, 10.175, 12.216], [8.174, 2.269, 11.724], [0.269, 9.429, 5.728], [5.67, 9.144, 5.76], [8.691, 7.585, 12.196], [3.309, 7.514, 9.132], [2.613, 5.385, 7.568], [6.727, 5.933, 11.603], [7.86, 4.992, 8.129], [8.038, 2.604, 7.31], [5.658, 5.029, 12.496], [3.978, 0.631, 5.728], [2.709, 4.539, 6.184], [9.011, 6.202, 10.038], [2.828, 8.9, 9.895], [3.137, 3.019, 6.481], [5.168, 0.045, 8.025], [8.206, 8.943, 8.352], [1.522, 9.704, 9.328], [0.126, 0.5, 6.11], [1.202, 4.577, 5.591], [2.591, 0.856, 7.897], [2.731, 3.18, 11.334], [9.595, 8.329, 7.773], [6.825, 8.054, 6.034], [9.633, 10.409, 15.687], [2.78, 1.459, 6.396], [4.357, 2.184, 9.547], [8.992, 4.563, 5.789], [8.318, 6.157, 11.505], [10.44, 6.802, 5.799], [6.284, 0.79, 10.483], [10.389, 5.257, 6.272], [1.273, 9.601, 12.284], [3.793, 6.082, 8.408], [10.308, 9.57, 11.59], [9.478, 3.694, 9.968], [7.037, 1.074, 11.935], [3.939, 5.173, 5.296], [8.042, 10.459, 7.786], [7.034, 8.044, 7.663], [0.086, 0.824, 7.723], [4.993, 6.322, 7.365], [9.786, 8.22, 6.158], [7.77, 4.099, 6.779], [8.251, 8.936, 9.954], [9.235, 4.966, 8.998], [4.977, 0.652, 9.538], [6.305, 4.276, 6.121], [5.329, 0.082, 6.402], [9.306, 3.381, 11.562], [7.97, 1.132, 6.674], [10.423, 5.112, 7.906], [1.322, 8.878, 13.705], [7.245, 3.354, 19.348], [4.666, 1.71, 17.909], [5.769, 7.039, 23.673], [9.862, 6.998, 20.072], [2.287, 2.119, 18.739], [9.594, 3.883, 15.774], [4.651, 5.225, 17.96], [9.966, 8.848, 17.9], [8.532, 1.788, 21.911], [1.812, 8.785, 23.299], [4.398, 0.036, 22.2], [7.461, 2.021, 16.722], [9.646, 3.538, 22.2], [6.11, 5.162, 19.404], [5.81, 5.283, 21.717], [2.1, 5.72, 14.93], [4.573, 0.107, 20.096], [6.994, 6.999, 19.574], [8.211, 7.034, 23.725], [2.959, 0.036, 23.724], [3.283, 5.286, 21.912], [7.037, 0.137, 19.381], [0.518, 7.038, 23.671], [2.035, 10.307, 16.755], [5.769, 3.535, 23.675], [0.561, 8.784, 21.714], [2.96, 3.535, 23.727], [1.811, 5.285, 23.299], [8.21, 0.035, 23.723], [7.064, 8.785, 23.301], [6.993, 8.763, 17.579], [1.812, 1.784, 23.299], [1.764, 7.351, 19.287], [0.56, 5.286, 21.713], [9.788, 0.057, 20.092], [0.412, 8.839, 19.629], [4.545, 6.972, 20.039], [3.282, 1.787, 21.911], [8.534, 8.785, 21.91], [8.531, 5.287, 21.909], [0.709, 5.08, 16.232], [4.414, 8.886, 18.21], [9.973, 5.108, 18.042], [4.322, 5.868, 12.911], [8.21, 3.537, 23.727], [5.81, 1.778, 21.717], [3.468, 6.875, 18.351], [0.559, 1.777, 21.715], [3.409, 3.465, 17.614], [3.77, 7.324, 16.387], [7.062, 1.784, 23.301], [6.025, 8.833, 19.544], [5.457, 8.549, 16.28], [0.614, 5.441, 19.601], [0.537, 1.672, 19.61], [8.491, 3.518, 17.588], [4.397, 3.537, 22.203], [5.853, 1.791, 19.605], [2.96, 7.035, 23.725], [5.81, 8.784, 21.717], [1.779, 10.316, 19.6], [9.648, 0.037, 22.198], [7.062, 5.286, 23.301], [3.282, 8.786, 21.91], [0.519, 3.538, 23.669], [4.398, 7.038, 22.2], [5.77, 0.037, 23.673], [0.518, 0.036, 23.671], [10.358, 3.557, 20.107], [3.218, 0.219, 18.274], [7.313, 5.13, 17.454], [9.648, 7.036, 22.198], [9.866, 1.863, 17.978], [5.266, 10.31, 15.576], [8.572, 7.008, 17.92], [10.019, 6.76, 15.828], [2.274, 8.544, 11.414], [0.42, 1.725, 15.88], [4.53, 5.546, 15.183], [1.821, 3.335, 16.385], [5.807, 1.848, 15.262], [4.44, 3.464, 15.88], [8.049, 5.664, 14.936], [4.699, 3.55, 20.03], [6.246, 7.056, 15.259], [2.106, 5.186, 18.122], [0.51, 8.852, 15.84], [2.272, 6.753, 13.034], [6.304, 4.542, 13.9], [8.474, 0.064, 17.545]]}, "structure_after_r2SCAN": {"cell_angstrom": [10.5, 10.5, 29.0], "elements": "O O O O Si O O Si O O O Si O O Si O O Si O O O O O O O O O O Si O Si O Si O O Si O Si O O O O Si O Si O O Si O O Si Si Si O O Si O O O O O Si Si O Si Si O Si Si Si O O O O O O O O O O O Hf Hf O Hf Hf O O O O O O O O O O O O O Hf O Hf O Hf O O O Hf O O O O Hf O O O O O Hf O Hf O Hf Hf Hf Hf Hf Hf Hf Hf O O O Hf Hf O O Hf O O O Hf O Hf O O Ca O O Ca Y O Y O Ca O O O Y Ca O Y", "tags": "101111010100111100110011010010011000100010010101010101110000000101001001112111112221212111222121222222121211122211112212112111112122122222221112111111111111111111", "positions_angstrom": [[1.068, 1.824, 9.956], [8.316, 8.392, 5.451], [5.363, 3.777, 11.42], [1.808, 0.69, 12.204], [1.543, 2.134, 11.47], [9.013, 4.851, 12.261], [6.318, 6.711, 5.273], [4.135, 3.524, 10.424], [1.421, 1.264, 5.527], [6.123, 1.473, 13.068], [6.534, 1.057, 5.952], [5.37, 5.598, 5.964], [4.007, 10.014, 10.145], [4.022, 4.93, 9.567], [8.787, 9.086, 11.48], [0.28, 2.898, 12.157], [9.181, 1.003, 5.593], [1.27, 0.757, 8.824], [7.854, 10.155, 12.21], [8.242, 2.225, 11.702], [0.269, 9.429, 5.728], [5.67, 9.144, 5.76], [8.741, 7.587, 12.176], [3.32, 7.529, 9.098], [2.613, 5.385, 7.568], [6.772, 5.96, 11.52], [7.86, 4.992, 8.129], [8.038, 2.604, 7.31], [5.716, 5.036, 12.408], [3.978, 0.631, 5.728], [2.709, 4.539, 6.184], [9.07, 6.215, 10.019], [2.846, 8.916, 9.862], [3.137, 3.019, 6.481], [5.168, 0.045, 8.025], [8.206, 8.943, 8.352], [1.527, 9.703, 9.302], [0.126, 0.5, 6.11], [1.202, 4.577, 5.591], [2.591, 0.856, 7.897], [2.794, 3.161, 11.336], [9.595, 8.329, 7.773], [6.825, 8.054, 6.034], [9.696, 10.401, 15.493], [2.78, 1.459, 6.396], [4.384, 2.191, 9.512], [8.992, 4.563, 5.789], [8.36, 6.167, 11.477], [10.44, 6.802, 5.799], [6.335, 0.782, 10.428], [10.389, 5.257, 6.272], [1.292, 9.61, 12.235], [3.793, 6.082, 8.408], [10.321, 9.599, 11.55], [9.473, 3.688, 9.95], [7.068, 1.066, 11.891], [3.939, 5.173, 5.296], [8.042, 10.459, 7.786], [7.034, 8.044, 7.663], [0.086, 0.824, 7.723], [4.993, 6.322, 7.365], [9.786, 8.22, 6.158], [7.77, 4.099, 6.779], [8.253, 8.93, 9.949], [9.235, 4.966, 8.998], [4.998, 0.662, 9.53], [6.305, 4.276, 6.121], [5.329, 0.082, 6.402], [9.331, 3.375, 11.547], [7.97, 1.132, 6.674], [10.423, 5.112, 7.906], [1.369, 8.871, 13.637], [7.296, 3.378, 19.166], [4.74, 1.7, 17.688], [5.83, 7.057, 23.455], [9.922, 7.016, 19.862], [2.38, 2.116, 18.604], [9.652, 3.866, 15.596], [4.725, 5.284, 17.697], [9.97, 8.868, 17.716], [8.593, 1.806, 21.693], [1.873, 8.802, 23.082], [4.459, 0.054, 21.982], [7.507, 2.026, 16.589], [9.707, 3.556, 21.982], [6.154, 5.181, 19.183], [5.871, 5.3, 21.499], [2.204, 5.658, 14.805], [4.634, 0.121, 19.879], [7.024, 7.006, 19.361], [8.272, 7.052, 23.508], [3.02, 0.053, 23.506], [3.344, 5.304, 21.694], [7.096, 0.16, 19.188], [0.58, 7.055, 23.454], [2.072, 10.346, 16.58], [5.83, 3.553, 23.457], [0.622, 8.802, 21.497], [3.021, 3.553, 23.51], [1.872, 5.303, 23.082], [8.272, 0.053, 23.506], [7.125, 8.802, 23.083], [7.044, 8.786, 17.394], [1.873, 1.801, 23.082], [1.769, 7.4, 18.942], [0.621, 5.304, 21.495], [9.839, 0.084, 19.874], [0.448, 8.863, 19.427], [4.569, 6.998, 19.818], [3.344, 1.805, 21.693], [8.595, 8.803, 21.693], [8.592, 5.304, 21.692], [0.766, 5.049, 16.069], [4.476, 8.905, 17.998], [10.037, 5.117, 17.851], [4.382, 5.87, 12.798], [8.271, 3.555, 23.509], [5.871, 1.795, 21.5], [3.514, 6.914, 18.122], [0.62, 1.794, 21.498], [3.469, 3.473, 17.485], [3.807, 7.384, 16.153], [7.123, 1.802, 23.084], [6.074, 8.861, 19.334], [5.524, 8.569, 16.078], [0.671, 5.462, 19.399], [0.599, 1.684, 19.405], [8.571, 3.509, 17.436], [4.458, 3.554, 21.986], [5.922, 1.802, 19.39], [3.021, 7.053, 23.507], [5.872, 8.801, 21.499], [1.832, 10.316, 19.4], [9.709, 0.054, 21.98], [7.124, 5.303, 23.084], [3.344, 8.803, 21.692], [0.58, 3.555, 23.451], [4.459, 7.055, 21.983], [5.831, 0.054, 23.455], [0.58, 0.054, 23.454], [10.384, 3.569, 19.879], [3.274, 0.228, 18.09], [7.39, 5.124, 17.241], [9.709, 7.054, 21.98], [9.941, 1.863, 17.762], [5.327, 10.311, 15.358], [8.619, 7.022, 17.741], [10.104, 6.746, 15.661], [2.288, 8.559, 11.368], [0.479, 1.714, 15.658], [4.612, 5.538, 15.088], [1.846, 3.309, 16.287], [5.82, 1.871, 15.165], [4.446, 3.466, 15.727], [8.114, 5.644, 14.841], [4.731, 3.576, 19.771], [6.328, 7.068, 15.09], [2.199, 5.174, 17.996], [0.564, 8.847, 15.738], [2.367, 6.787, 12.996], [6.36, 4.537, 13.799], [8.52, 0.075, 17.347]]}, "run_times": ["melt and quench of 2 cells with the learned potential PET-MAD, 64 runs (162 atoms): 2,284 to 5,014 s each on 4 vCPUs (AMD EPYC, Intel Xeon).", "r²SCAN relaxation, 128 runs (162 atoms): 101 to 951 s each on 16 vCPUs (AMD EPYC, Intel Xeon).", "HSE06 single point, 4 runs (162 atoms): 421 to 576 s each on 16 vCPUs (AMD EPYC)."]}